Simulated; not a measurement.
{"formula": "ScVO4", "space_group": "I4_1/a", "property": "refractive index and optical absorption", "method": {"name": "r²SCAN by independent particles, moved to HSE06's gap, without excitons, local fields, phonons or spin–orbit coupling", "program": "dft", "known_error": "In our tests on 54 crystals with direct gaps over 1.2 eV, it missed the refractive index measured below the gap by 3% on average, while Abbe numbers were about a quarter too high, and absorption near the edge was often only half the measured."}, "notes": ["The onsets share the error of HSE06's gap. In our tests on 25 oxides of early transition metals to which it gave 2 to 4 eV, HSE06 missed the measured gap, mostly an edge of absorption, by 0.4 eV on average, and was usually too wide.", "The remaining notes are on the crystal's structure and ground state.", "In our tests on thirteen oxides of pentavalent V, the gap in r²SCAN was from 13% narrower than the measured one to 30% wider, and more often wider."], "structure": {"origin_choice": 2, "cell": {"a": 4.851, "c": 10.619}, "sites": [["Sc", "4a", 0, 0.25, 0.125], ["V", "4b", 0, 0.25, 0.625], ["O", "16f", 0.1618, 0.0111, 0.2928]], "relaxed_in": "r²SCAN", "starting_structure": "a guess, made by putting other elements into a known structure and scaling its cell"}, "values": {"refractive_index_at_long_wavelengths": 2.32, "electronic_permittivity": 5.38, "refractive_index_at_589_nm": 2.41, "refractive_index_at_589_nm_by_polarisation": {"across c": 2.47, "along c": 2.27}, "birefringence_at_long_wavelengths": 0.177, "birefringence_at_589_nm": 0.2, "abbe_number": 21, "onset_of_direct_absorption_at_1_per_μm_eV": 4.01, "onset_above_band_gap_eV": 0.04, "onset_of_direct_absorption_at_10_per_μm_eV": 4.43, "direct_absorption_at_589_nm_per_μm": 0, "efficiency_of_an_ideal_solar_cell_0.5_μm_thick_by_direct_absorption_percent": 0.0}, "ground_state": {"method": "r²SCAN", "program": "dft", "energy_above_hull_meV_per_atom": 24, "magnetic_order": "none"}, "notes_on_the_results": {"notes": ["Every transition is moved up by 1.21 eV, which makes the least direct gap 3.98 eV, as in HSE06. That is also its band gap.", "The transition across r²SCAN's least direct gap, at Γ, is forbidden or nearly so: its Kane energy 2|p|²/m is under 0.01 eV. The first transition at that point whose mean Kane energy is 1 eV or more lies 0.48 eV higher.", "Some polarisation reaches 1 per μm at 4.00 eV, and at 4.29 eV all of them do, a spread of 0.29 eV. By axis, it is first reached at 4.00 eV across c and 4.29 eV along c.", "Up to 11 eV, the mean ε₂, smoothed, has peaks of 6.2 at 5.5 eV and 9.7 at 8.0 eV.", "The remaining notes are on the crystal's structure and ground state.", "The crystal's relaxation began in space group C2/c with 12 atoms in the primitive cell, and ended within 0.03 Å of the higher symmetry of space group I4_1/a.", "The crystal lies 24 meV per atom above another structure of this formula, a measured one (COD 4501809) in space group I4_1/amd."]}, "run_times": {"this_property": ["HSE06 single point with band energies (12 atoms, 75 k-points, bands at 5 k-points): 14 s on 16 vCPUs (AMD EPYC).", "r²SCAN single point with independent-particle optics, 2 runs (12 atoms, 128 k-points): 12 s (1 k-point for the optics, 38 empty bands) and 2.1 min (51 empty bands) on 4 vCPUs (AMD EPYC).", "Together these used 13 vCPU-minutes."]}}